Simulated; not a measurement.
{"material": "amorphous Si₆₀Mg₄₀ oxynitride with 51% N", "family": "silicate glasses and oxynitrides", "design": {"base": "Si", "second": "Mg", "second_percent": 40, "third": null, "third_percent": 0, "fourth": null, "fourth_percent": 0, "nitrogen": 51}, "nominal_atomic_percent": {"Mg": 17.58, "N": 28.58, "O": 27.46, "Si": 26.37}, "method": "One cell of this glass, which learned potentials quenched from the melt and DFT then relaxed. One cell's values scatter about the glass's. Springs kept the hot anions from pairing. So fast a quench leaves more disorder than a real glass has, and the composition may really crystallise or unmix. VASP then calculated the cells in r²SCAN+rVV10 at one k-point, without spin. A cell counts as relaxed if no force is over 0.15 eV/Å. A learned potential proposes how the ions follow a strain or a field, and directions in which it slides are pinned. That can leave one cell's modulus a fifth too high. The moduli are Voigt's averages, an upper bound. Neighbours are counted within 1.32 times the cation's usual distance to its three nearest anions, and their means are over the cations. The mean bond length averages each kind of bond's median. The formation energy is from the elements' crystals and molecules, whose runs had their own cutoff and k-meshes, with no correction. The electrons' responses are plain r²SCAN's. The spectrum is of independent electrons on a finer mesh, with the empty bands raised by HSE06's shift. Tauc's line is fitted where α is 30,000 to 200,000 per cm, and no gap is given where it ends well below the cells' lowest transitions. The index is at 633 nm, from ε∞ in a finite field, with that spectrum's dispersion.", "check_against_measurements": {"summary": "Against measurements on dense films and bulk glasses of oxides and oxynitrides, this method's mean error, and its root-mean-square error in a change, were: density 1% low and 5% (45 cases); Young's modulus 18% low and 21% (29 cases); index 1% high and 3% (34 cases); dielectric constant κ 3% low and 37% (76 cases); Tauc gap 13% low and 23% (31 cases, and 1 with no value). Over amorphous materials of all sorts, they were 1% high and 2% for 50 bond lengths, and 1% high and 13% for 53 coordination numbers. No formation energy or thermal conductivity was compared.", "properties": {"density": {"bar": "met", "least_change_taken_as_resolved": "12%"}, "Young's modulus": {"bar": "missed, with an error in a change of 21% (23% among films), against a bar of 11% and 64% for predicting no change", "least_change_taken_as_resolved": "26%"}, "refractive index": {"bar": "missed, with an error in a change of 4.1% among films, against a bar of 3.5% and 19% for predicting no change", "least_change_taken_as_resolved": "7%"}, "dielectric constant κ": {"bar": "missed, with an error in a change of 37% (45% among films), against a bar of 15% and 90% for predicting no change", "least_change_taken_as_resolved": "45%"}, "Tauc gap": {"bar": "missed, with an error in a change of 23%, against a bar of 9% and 39% for predicting no change", "least_change_taken_as_resolved": "26%"}, "mean bond length": {"bar": "missed, with an error in a change of 2.7% among films, against a bar of 2% and 22% for predicting no change", "least_change_taken_as_resolved": "4%"}, "mean coordination number": {"bar": "missed, with an error in a change of 13% (15% among films), against a bar of 10% and 69% for predicting no change", "least_change_taken_as_resolved": "17%"}}}, "atoms_in_the_cell": {"Mg": 19, "N": 30, "O": 28, "Si": 27}, "density_g_per_cm3": 2.923, "youngs_modulus_gpa": 165.054, "mean_coordination": 4.283, "mean_bond_length_angstrom": 1.877, "formation_energy_ev_per_atom": -2.002, "static_dielectric_constant": 8.583, "refractive_index": 1.827, "tauc_gap_ev": 4.677, "bulk_modulus_gpa": 106.814, "shear_modulus_gpa": 66.422, "electronic_dielectric_constant": 3.258, "hse06_gap_between_levels_at_gamma_ev": 4.4, "failures": [], "structure_from_the_learned_potential": {"cubic_cell_side_angstrom": 10.612, "positions_angstrom": {"Mg": [[10.055, 3.487, 9.033], [7.547, 1.233, 8.194], [4.291, 9.59, 5.652], [0.776, 4.809, 6.708], [5.085, 4.907, 1.967], [6.958, 1.219, 3.82], [2.735, 7.662, 2.548], [7.639, 3.452, 1.377], [5.863, 1.498, 0.793], [0.437, 2.464, 3.623], [1.124, 8.067, 10.221], [9.044, 5.543, 4.461], [6.669, 4.292, 7.251], [6.574, 5.447, 10.222], [3.931, 2.013, 4.52], [8.643, 9.278, 0.211], [1.634, 10.344, 3.219], [5.029, 6.872, 6.381], [3.097, 9.911, 8.178]], "N": [[1.41, 3.906, 8.413], [0.035, 2.898, 5.696], [1.503, 8.277, 6.488], [3.871, 2.479, 8.914], [8.0, 4.117, 5.549], [5.475, 5.048, 5.616], [10.5, 0.035, 6.32], [5.628, 3.604, 0.46], [10.232, 0.583, 2.939], [9.632, 5.515, 8.205], [9.358, 5.823, 2.237], [3.268, 9.256, 3.748], [1.914, 6.703, 8.953], [9.572, 7.404, 10.45], [4.425, 0.35, 1.711], [5.993, 8.925, 2.95], [9.781, 0.44, 0.105], [7.891, 10.133, 7.211], [9.12, 8.652, 2.083], [1.036, 4.23, 2.791], [7.634, 1.429, 1.862], [6.07, 8.496, 5.699], [6.975, 4.667, 2.997], [0.326, 4.936, 10.609], [8.336, 9.656, 4.499], [1.851, 10.003, 0.806], [2.962, 5.738, 6.555], [6.42, 6.618, 1.302], [10.225, 6.474, 5.731], [1.137, 9.793, 8.864]], "O": [[4.304, 0.412, 7.084], [3.877, 2.938, 6.322], [6.136, 8.681, 8.468], [8.353, 4.752, 10.374], [9.825, 8.316, 7.748], [7.749, 7.172, 7.112], [1.892, 1.305, 4.652], [3.447, 5.784, 2.488], [5.769, 2.769, 4.22], [4.189, 9.914, 9.801], [1.863, 1.468, 7.359], [9.711, 3.002, 1.593], [7.646, 7.038, 3.885], [1.739, 6.59, 4.135], [6.42, 0.632, 9.627], [6.172, 2.383, 7.421], [3.21, 4.666, 10.309], [8.347, 1.479, 5.395], [5.456, 4.868, 8.74], [5.147, 0.391, 4.374], [1.373, 1.73, 9.916], [0.32, 8.811, 4.087], [1.025, 7.367, 1.545], [8.862, 2.624, 7.746], [3.829, 8.167, 7.371], [3.068, 4.122, 4.414], [6.547, 9.082, 0.299], [4.145, 8.316, 1.103]], "Si": [[0.817, 0.197, 10.259], [5.79, 8.167, 1.459], [9.377, 6.837, 7.209], [10.009, 7.349, 1.524], [5.826, 9.771, 9.604], [3.859, 4.545, 5.825], [2.532, 7.131, 7.434], [8.981, 2.858, 6.11], [7.045, 8.707, 7.096], [0.922, 1.43, 6.02], [10.498, 4.497, 1.619], [9.623, 9.609, 3.334], [7.588, 6.14, 2.468], [6.543, 4.145, 4.571], [8.805, 10.562, 5.9], [9.557, 5.826, 9.874], [4.627, 10.041, 3.147], [6.999, 8.532, 4.273], [0.784, 7.555, 5.092], [4.633, 1.962, 7.455], [2.154, 2.44, 8.668], [3.517, 9.928, 0.746], [2.265, 5.162, 3.397], [0.423, 9.333, 7.394], [4.559, 3.854, 9.767], [1.795, 5.128, 9.577], [9.289, 1.22, 1.577]]}}, "structure_relaxed_by_dft": {"cubic_cell_side_angstrom": 10.586, "positions_angstrom": {"Mg": [[10.057, 3.44, 9.043], [7.539, 1.238, 8.196], [4.279, 9.564, 5.65], [0.764, 4.802, 6.694], [5.083, 4.875, 1.984], [6.938, 1.214, 3.819], [2.732, 7.636, 2.541], [7.608, 3.433, 1.374], [5.841, 1.496, 0.8], [0.437, 2.451, 3.602], [1.12, 8.056, 10.189], [9.038, 5.505, 4.432], [6.673, 4.311, 7.244], [6.548, 5.449, 10.196], [3.922, 2.017, 4.495], [8.622, 9.26, 0.193], [1.631, 10.312, 3.207], [5.003, 6.851, 6.374], [3.079, 9.893, 8.151]], "N": [[1.418, 3.895, 8.382], [0.045, 2.897, 5.678], [1.504, 8.267, 6.467], [3.87, 2.46, 8.901], [7.987, 4.11, 5.545], [5.464, 5.039, 5.601], [10.47, 0.042, 6.3], [5.617, 3.591, 0.469], [10.21, 0.588, 2.921], [9.616, 5.487, 8.165], [9.34, 5.815, 2.222], [3.259, 9.221, 3.752], [1.914, 6.687, 8.937], [9.555, 7.386, 10.409], [4.403, 0.357, 1.72], [5.976, 8.903, 2.941], [9.739, 0.46, 0.087], [7.865, 10.105, 7.203], [9.1, 8.64, 2.066], [1.032, 4.216, 2.778], [7.605, 1.418, 1.867], [6.054, 8.466, 5.684], [6.985, 4.651, 2.992], [0.321, 4.911, 10.567], [8.312, 9.634, 4.486], [1.829, 9.987, 0.814], [2.939, 5.722, 6.527], [6.398, 6.597, 1.306], [10.198, 6.466, 5.703], [1.124, 9.764, 8.846]], "O": [[4.325, 0.403, 7.088], [3.88, 2.922, 6.308], [6.095, 8.66, 8.446], [8.324, 4.74, 10.34], [9.795, 8.289, 7.708], [7.711, 7.137, 7.121], [1.896, 1.303, 4.633], [3.453, 5.768, 2.487], [5.751, 2.771, 4.186], [4.158, 9.901, 9.779], [1.872, 1.45, 7.338], [9.67, 3.001, 1.594], [7.64, 7.021, 3.877], [1.738, 6.574, 4.114], [6.389, 0.644, 9.607], [6.182, 2.399, 7.411], [3.194, 4.636, 10.298], [8.324, 1.481, 5.384], [5.426, 4.86, 8.72], [5.139, 0.39, 4.375], [1.367, 1.733, 9.894], [0.325, 8.798, 4.068], [1.029, 7.345, 1.53], [8.874, 2.593, 7.742], [3.815, 8.152, 7.356], [3.064, 4.094, 4.398], [6.524, 9.064, 0.291], [4.124, 8.303, 1.105]], "Si": [[0.803, 0.203, 10.233], [5.772, 8.146, 1.454], [9.345, 6.811, 7.178], [9.986, 7.336, 1.509], [5.793, 9.756, 9.576], [3.849, 4.529, 5.813], [2.522, 7.112, 7.416], [8.968, 2.852, 6.105], [7.016, 8.679, 7.085], [0.924, 1.429, 6.001], [10.467, 4.49, 1.605], [9.598, 9.593, 3.32], [7.576, 6.129, 2.458], [6.534, 4.137, 4.561], [8.776, 10.536, 5.889], [9.534, 5.806, 9.829], [4.611, 10.015, 3.151], [6.982, 8.511, 4.261], [0.788, 7.544, 5.073], [4.644, 1.958, 7.447], [2.157, 2.433, 8.643], [3.493, 9.913, 0.752], [2.264, 5.145, 3.388], [0.417, 9.314, 7.371], [4.546, 3.834, 9.756], [1.795, 5.112, 9.55], [9.256, 1.221, 1.571]]}}, "run_times": ["melt and quench on the learned potential PET-MAD-S 1.6 (with VASP's single points, to correct its pressure), 6 runs (98 to 104 atoms): 3,058 to 5,077 s each on 4 vCPUs (AMD EPYC, Intel Xeon).", "r²SCAN+rVV10 relaxation in VASP, 6 runs (98 to 104 atoms): 166 to 417 s each on 16 vCPUs (AMD EPYC, Intel Xeon).", "r²SCAN response to a field in VASP, 4 runs (98 to 104 atoms): 416 to 719 s each on 16 vCPUs (AMD EPYC, Intel Xeon).", "r²SCAN+rVV10 force constants in VASP, 4 runs (98 to 104 atoms): 332 to 671 s each on 16 vCPUs (AMD EPYC, Intel Xeon).", "r²SCAN+rVV10 elastic constants in VASP, 6 runs (98 to 104 atoms): 527 to 934 s each on 16 vCPUs (AMD EPYC, Intel Xeon).", "HSE06 levels in VASP, 4 runs (98 to 104 atoms): 94 to 136 s each on 16 vCPUs (AMD EPYC, Intel Xeon).", "r²SCAN optical spectrum in VASP, 4 runs (98 to 104 atoms): 289 to 702 s each on 16 vCPUs (AMD EPYC, Intel Xeon)."]}